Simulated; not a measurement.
{"formula": "Sc3CrO6", "space_group": "R-3", "property": "the electronic and static permittivities, Born charges and optical vibrations at Γ", "method": {"name": "the dielectric response, starting from the crystal as relaxed in BLYP", "program": "our DFT code", "run_in": "BLYP", "as_run": ["Our DFT code calculated the response to a field and the vibrations at Γ by perturbation theory in BLYP, for the relaxed crystal, in its magnetic order and averaged over that order's domains."], "by_quantity": ["birefringence: BLYP, of the electrons alone, at long wavelengths; in size", "refractive index: BLYP, of the electrons alone, at long wavelengths"], "in_general": "Perturbation theory gives the electronic permittivity and, except in most magnets, the Born charges. Where it can't take the ground state's functional, another stands in. Harmonic vibrations give the ions' part. Against measurements, r²SCAN's electronic permittivity was typically 5% off (HSE06's 2%), at worst 31% high or 66% low, and the top frequency 3%. Across 120 crystals, r²SCAN's static permittivity was typically 4% off below 20, and 21% above. Our DFT code gives the electrons' response and force constants. A repeat uses VASP. Our own scripts take slopes where runs give only forces or Berry phases, impose symmetry and sum rules, find the modes, and apply Gonze and Lee's formulas."}, "notes": ["Our DFT code calculated the response to a field and the vibrations at Γ by perturbation theory in BLYP, for the relaxed crystal, in its magnetic order and averaged over that order's domains."], "values": {"electronic_permittivity": 5.02, "static_permittivity": 15.9, "refractive_index": 2.24, "birefringence": 0.018, "lowest_optical_vibration_at_Γ_in_cm⁻¹": 161, "highest_vibration_at_Γ_without_the_longitudinal_shift_in_cm⁻¹": 648, "highest_vibration_at_Γ_with_the_longitudinal_shift_in_cm⁻¹": 681}, "structure": {"cell": {"a": 8.9, "c": 10.37}, "sites": [["Sc", "18f", 0.0424, 0.2667, 0.2054], ["Cr", "3a", 0, 0, 0], ["Cr", "3b", 0, 0, 0.5], ["O", "18f", 0.0254, 0.2092, 0.4009], ["O", "18f", 0.0271, 0.1864, 0.8781]], "relaxed_in": "BLYP", "starting_structure": "a calculated one from the Alexandria database"}, "notes_on_the_results": {"notes": ["Electronic permittivity ε∞, with the ions held: 5.04 in the plane of a and b and 4.96 along c, with a mean of 5.02. Well below the gap and above the vibrations, the mean gives a refractive index of 2.240, and the birefringence is 0.018, with the lower index for a field along c.", "Born charges in e, as means over directions: Sc +3.81, Cr1 +3.04 (principal values +2.65, +2.65 and +3.82), Cr2 +3.16 (principal values +2.33, +3.58 and +3.58), O1 −2.42 (principal values −3.16, −2.11 and −1.98), O2 −2.43 (principal values −3.11, −2.49 and −1.69).", "Static permittivity, with the ions free and the cell held: 16.3 in the plane of a and b and 15.0 along c, with a mean of 15.9. Of the 10.9 that the ions add to the mean, 2.19 comes from the vibration at 368 cm⁻¹ (kinetic energy 57% O, 30% Cr and 13% Sc), 2.05 from that at 285 cm⁻¹ (47% O, 29% Sc and 23% Cr) and 1.24 from that at 369 cm⁻¹ (69% O and 23% Cr). The lowest vibration that adds 0.1 or more is at 224 cm⁻¹ (64% Sc, 18% O and 17% Cr), and adds 0.17. The polar vibrations' mean frequency, weighted by what each adds and taken over inverse squares, is 342 cm⁻¹.", "Optical vibrations at Γ, without the longitudinal shift, run from 161 to 648 cm⁻¹, and number 57. The lowest one's kinetic energy is 60% Sc, 26% O and 14% Cr, and the highest one's 98% O. With the field that a long polar wave brings, the highest frequency in any direction is 681 cm⁻¹, and that vibration's kinetic energy is 72% O and 21% Sc."]}, "run_times": {"this_calculation": ["Our DFT code, BLYP DFPT Γ-point phonons, permittivity and Born charges with their ground state (40 atoms, 50 k-points, 144-point k-mesh for the field's response in a reduced basis, spin-polarised): 2.1 h on 32 vCPUs (Intel Xeon)."]}}